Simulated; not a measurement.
{"formula": "LaZnSbO", "space_group": "P4/nmm", "property": "point defect", "of": {"defect": "La on Zn's site"}, "method": {"name": "HSE06 supercell at one k-point, with the atoms held where r²SCAN left them after a search in PBEsol, and corrected for its size", "program": "VASP 6.6.1, with our DFT code for the band gap and the permittivities, and pydefect 0.10.1 for the correction"}, "notes": ["Charges from +1 to −3 were calculated, in a supercell of 48 atoms whose images lie 9.5 Å apart. There, at one mean-value k-point, away from Γ, VASP relaxed 22 defect structures with PBEsol, and then, with r²SCAN, the best at each charge that the defect held. A relaxation stops, often at its first step in the second functional, once it is predicted to gain under 4 meV more in the first or 8 meV in the second, and that gain is counted. One that runs out of steps may have up to 50 meV left. The size correction (after Kumagai and Oba) uses a static permittivity of 24 to 26 by axis, from our DFT code's perturbation theory with r²SCAN. That functional gives this crystal a direct gap of only 0.20 eV, so the permittivity is a rough one, from a coarse k-mesh that avoids the points of high symmetry.", "Where La has a partly filled d or f shell, its levels are less sure, since its structures and spins come from semilocal functionals, and a hybrid too can misplace such a shell.", "Only the nearest neighbours are listed, so longer bonds may be left out.", "A shallow level's depth isn't the hybrid's own, since the model takes its mass and permittivity from the study in r²SCAN.", "The remaining notes are on the crystal's structure and ground state.", "With spin–orbit coupling a gap in r²SCAN is usually too narrow, so it needn't be nearer the real one than the gap without."], "caution": "The crystal's structure or ground state is in some doubt; see the notes after the results.", "structure": {"origin_choice": 2, "cell": {"a": 4.228, "c": 9.602}, "sites": [["La", "2c", 0.25, 0.25, 0.3796], ["Zn", "2a", 0.75, 0.25, 0], ["Sb", "2c", 0.25, 0.25, 0.8226], ["O", "2b", 0.75, 0.25, 0.5]], "relaxed_in": "r²SCAN", "starting_structure": "a calculated one from the Materials Project"}, "values": {"host_band_gap_eV": 0.58, "stable_charges": [1, 0], "transition_levels": [{"charges": "+1/0", "above_valence_band_eV": 0.58, "below_conduction_band_eV": 0.0, "kind": "shallow donor"}]}, "ground_state": {"method": "r²SCAN", "program": "our DFT code", "energy_above_hull_meV_per_atom": 0, "magnetic_order": "none"}, "notes_on_the_results": {"notes": ["VASP then ran HSE06 on three of the defect's structures and on the perfect cell, with the atoms held. Those are the states that were stable in r²SCAN or might become so, with any other spin that lay lowest in PBEsol but that neither of the two could hold, and the hybrid hasn't tested any other charge. The valence-band top is the perfect cell's highest level, moved by r²SCAN's step from its k-point to the true top, and the gap of 0.6 eV is HSE06's by our DFT code. Spin–orbit coupling is left out, and may narrow that gap by up to a few tenths of an eV.", "As the Fermi level rises through the gap, the defect's charge goes from +1 to 0. (+1/0) is shallow: no deeper state of its electron was found, and a hydrogen-like model with a calculated band mass of 0.19 free-electron masses binds it by under 0.01 eV. No negative state was found to be stable in the gap (though the crossing (+1/−1) lies only 0.18 eV inside the conduction band).", "Counting from the valence-band top, the study from r²SCAN's energies, in the same gap, has (+1/0) shallow, under 0.01 eV from the conduction-band bottom by a hydrogen-like model.", "At a charge of +1, it has 4 Sb at 2.94 to 2.97 Å and 4 Zn at 3.15 to 3.18 Å, where Zn had 4 Sb at 2.71 Å and 4 Zn at 2.99 Å.", "The remaining notes are on the crystal's structure and ground state.", "In r²SCAN, a gap as narrow as this crystal's is often half the real one, or less."], "on_the_method": {"known_error": "This sort of defect wasn't checked systematically, but donors' levels deeper than 0.1 eV were 0.3 eV from measured ones on average, and anion vacancies' 0.5 eV."}}, "run_times": {"this_property": ["Our DFT code, r²SCAN single point (8 atoms, 64 k-points): 8 s on 4 vCPUs (Intel Xeon).", "Our DFT code, HSE06 single point (8 atoms, 147 k-points): 2.0 min on 16 vCPUs (Intel Xeon).", "Our DFT code, HSE06 single point with band energies, 5 runs (8 atoms, 147 k-points): from 2.5 min (bands at 5 k-points) to 4.9 min (bands at 9 k-points) on 16 vCPUs (Intel Xeon), summing to 19 min.", "Our DFT code, r²SCAN single point with band energies (8 atoms, 147 k-points, bands at 4 k-points): 11 s on 4 vCPUs (Intel Xeon).", "Our DFT code, r²SCAN DFPT permittivity and Born charges with their ground state (8 atoms, 75 k-points): 5.6 min on 4 vCPUs (Intel Xeon).", "Our DFT code, r²SCAN DFPT Γ-point phonons with their ground state (8 atoms, 75 k-points): 6.2 min on 16 vCPUs (Intel Xeon).", "pydefect, finite-size charge corrections, 25 runs: 1 to 3 s each on 4 vCPUs, summing to 57 s.", "Its runs, timed or not, include those on the perfect crystal, and the semilocal search for the defect's structures."]}}